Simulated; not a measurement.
{"material": "amorphous Hf₅₁Al₄₉ oxynitride with 34% N", "family": "amorphous high-κ oxides", "design": {"base": "Al", "second": "Hf", "second_percent": 51, "third": null, "third_percent": 0, "fourth": null, "fourth_percent": 0, "nitrogen": 34}, "nominal_atomic_percent": {"Al": 19.6, "Hf": 20.4, "N": 20.4, "O": 39.6}, "method": "One cell of this glass, which learned potentials quenched from the melt and DFT then relaxed. One cell's values scatter about the glass's. Springs kept the hot anions from pairing. So fast a quench leaves more disorder than a real glass has, and the composition may really crystallise or unmix. VASP then calculated the cells in r²SCAN+rVV10 at one k-point, without spin. A cell counts as relaxed if no force is over 0.15 eV/Å. A learned potential proposes how the ions follow a strain or a field, and directions in which it slides are pinned. That can leave one cell's modulus a fifth too high. The moduli are Voigt's averages, an upper bound. Neighbours are counted within 1.32 times the cation's usual distance to its three nearest anions, and their means are over the cations. The mean bond length averages each kind of bond's median. The formation energy is from the elements' crystals and molecules, whose runs had their own cutoff and k-meshes, with no correction. The electrons' responses are plain r²SCAN's. The spectrum is of independent electrons on a finer mesh, with the empty bands raised by HSE06's shift. Tauc's line is fitted where α is 30,000 to 200,000 per cm, and no gap is given where it ends well below the cells' lowest transitions. The index is at 633 nm, from ε∞ in a finite field, with that spectrum's dispersion.", "check_against_measurements": {"summary": "Against measurements on dense films and bulk glasses of oxides and oxynitrides, this method's mean error, and its root-mean-square error in a change, were: density 1% low and 5% (45 cases); Young's modulus 18% low and 21% (29 cases); index 1% high and 3% (34 cases); dielectric constant κ 3% low and 37% (76 cases); Tauc gap 13% low and 23% (31 cases, and 1 with no value). Over amorphous materials of all sorts, they were 1% high and 2% for 50 bond lengths, and 1% high and 13% for 53 coordination numbers. No formation energy or thermal conductivity was compared.", "properties": {"density": {"bar": "met", "least_change_taken_as_resolved": "12%"}, "Young's modulus": {"bar": "missed, with an error in a change of 21% (23% among films), against a bar of 11% and 64% for predicting no change", "least_change_taken_as_resolved": "26%"}, "refractive index": {"bar": "missed, with an error in a change of 4.1% among films, against a bar of 3.5% and 19% for predicting no change", "least_change_taken_as_resolved": "7%"}, "dielectric constant κ": {"bar": "missed, with an error in a change of 37% (45% among films), against a bar of 15% and 90% for predicting no change", "least_change_taken_as_resolved": "57%"}, "Tauc gap": {"bar": "missed, with an error in a change of 23%, against a bar of 9% and 39% for predicting no change", "least_change_taken_as_resolved": "26%"}, "mean bond length": {"bar": "missed, with an error in a change of 2.7% among films, against a bar of 2% and 22% for predicting no change", "least_change_taken_as_resolved": "4%"}, "mean coordination number": {"bar": "missed, with an error in a change of 13% (15% among films), against a bar of 10% and 69% for predicting no change", "least_change_taken_as_resolved": "17%"}}}, "atoms_in_the_cell": {"Al": 20, "Hf": 20, "N": 20, "O": 40}, "density_g_per_cm3": 7.022, "youngs_modulus_gpa": 147.845, "mean_coordination": 5.125, "mean_bond_length_angstrom": 2.003, "formation_energy_ev_per_atom": -2.785, "static_dielectric_constant": 17.369, "refractive_index": 2.128, "tauc_gap_ev": 3.807, "bulk_modulus_gpa": 104.703, "shear_modulus_gpa": 58.452, "electronic_dielectric_constant": 4.346, "hse06_gap_between_levels_at_gamma_ev": 3.634, "failures": [], "structure_from_the_learned_potential": {"cubic_cell_side_angstrom": 10.644, "positions_angstrom": {"Al": [[8.955, 2.624, 0.763], [2.786, 0.847, 8.348], [6.618, 7.723, 9.843], [3.432, 3.954, 1.125], [6.284, 4.565, 9.918], [8.002, 10.422, 0.843], [2.323, 0.769, 0.864], [5.198, 6.177, 7.399], [1.584, 6.366, 6.622], [6.403, 2.807, 1.216], [7.673, 8.296, 2.125], [5.271, 2.894, 7.326], [8.772, 5.978, 9.237], [3.452, 8.643, 6.871], [8.162, 2.954, 8.571], [4.989, 7.42, 1.889], [5.764, 2.292, 4.266], [10.532, 9.557, 1.699], [9.323, 4.97, 6.485], [8.305, 1.029, 6.764]], "Hf": [[1.052, 3.308, 2.772], [5.08, 0.155, 1.949], [0.443, 9.788, 6.186], [1.544, 6.349, 1.557], [8.876, 5.402, 1.425], [5.313, 9.358, 4.596], [6.857, 5.705, 4.24], [0.433, 2.432, 6.29], [0.688, 4.516, 9.419], [8.492, 10.049, 4.443], [5.892, 0.071, 7.931], [10.493, 0.515, 9.409], [0.35, 7.824, 9.335], [3.55, 6.063, 4.393], [8.55, 2.554, 3.91], [2.352, 8.833, 3.422], [3.758, 8.69, 9.985], [8.058, 8.019, 6.727], [10.315, 6.792, 4.085], [2.908, 1.191, 5.089]], "N": [[5.92, 8.913, 2.475], [1.614, 2.662, 4.601], [3.832, 8.1, 4.907], [9.736, 8.516, 5.296], [4.006, 0.049, 3.689], [7.633, 10.002, 7.086], [8.26, 6.706, 2.841], [7.95, 3.578, 2.093], [1.777, 0.911, 6.837], [0.031, 5.148, 2.584], [6.915, 2.057, 7.447], [8.828, 9.784, 2.414], [3.767, 10.384, 0.525], [1.703, 6.913, 4.044], [9.109, 4.518, 8.213], [7.139, 1.023, 4.308], [7.435, 3.111, 10.216], [10.247, 6.217, 10.538], [9.699, 0.799, 5.502], [7.366, 6.011, 10.385]], "O": [[6.71, 0.936, 1.025], [5.456, 5.963, 5.65], [2.02, 7.757, 10.464], [10.4, 3.292, 0.071], [3.126, 9.75, 8.382], [3.257, 7.612, 2.009], [0.437, 8.03, 2.342], [5.288, 6.088, 3.006], [8.231, 6.1, 5.698], [5.099, 7.327, 0.132], [1.715, 8.183, 6.693], [5.081, 3.957, 0.5], [4.05, 7.396, 7.981], [2.839, 4.83, 2.596], [1.594, 10.218, 4.621], [9.225, 7.414, 8.286], [10.429, 9.446, 10.59], [9.401, 3.503, 5.492], [4.353, 1.659, 8.274], [9.456, 1.687, 8.075], [1.344, 10.471, 1.963], [2.234, 4.864, 0.131], [2.485, 2.447, 1.467], [6.817, 3.733, 4.49], [7.667, 8.734, 0.331], [0.011, 9.648, 8.17], [7.111, 8.468, 4.887], [5.766, 9.33, 9.317], [5.435, 4.528, 8.21], [10.057, 2.17, 2.577], [9.122, 0.937, 0.168], [4.689, 10.056, 6.463], [1.144, 3.434, 7.838], [0.118, 5.756, 5.841], [1.726, 1.08, 9.809], [6.647, 7.128, 7.995], [1.139, 6.206, 8.32], [4.605, 2.426, 5.634], [2.996, 5.458, 6.166], [5.233, 2.309, 2.557]]}}, "structure_relaxed_by_dft": {"cubic_cell_side_angstrom": 10.595, "positions_angstrom": {"Al": [[8.97, 2.591, 0.871], [2.711, 0.986, 8.339], [6.597, 7.673, 9.75], [3.456, 3.909, 1.193], [6.254, 4.57, 9.842], [7.978, 10.367, 0.823], [2.318, 0.743, 0.912], [4.944, 6.123, 7.26], [1.63, 6.398, 6.461], [6.389, 2.831, 1.206], [7.629, 8.226, 2.078], [5.234, 2.931, 7.268], [8.81, 5.946, 9.178], [3.392, 8.725, 6.84], [8.138, 2.919, 8.559], [4.943, 7.381, 1.864], [5.685, 2.267, 4.219], [10.525, 9.42, 1.678], [9.283, 4.926, 6.446], [8.213, 0.954, 6.764]], "Hf": [[1.057, 3.312, 2.795], [5.076, 0.162, 1.934], [0.367, 9.771, 6.157], [1.52, 6.308, 1.389], [8.878, 5.348, 1.357], [5.354, 9.432, 4.621], [6.877, 5.609, 4.119], [0.406, 2.456, 6.319], [0.744, 4.476, 9.355], [8.428, 9.93, 4.383], [5.734, 0.121, 7.89], [10.452, 0.483, 9.386], [0.44, 7.804, 9.093], [3.613, 6.089, 4.398], [8.472, 2.452, 3.942], [2.381, 8.818, 3.448], [3.779, 8.661, 9.875], [7.91, 7.907, 6.66], [10.297, 6.722, 4.11], [2.891, 1.144, 5.121]], "N": [[5.875, 8.873, 2.451], [1.585, 2.647, 4.637], [3.886, 8.121, 4.966], [9.657, 8.46, 5.266], [3.931, 0.045, 3.631], [7.386, 9.915, 6.905], [8.246, 6.65, 2.768], [7.911, 3.594, 2.146], [1.678, 0.872, 6.836], [0.08, 5.171, 2.557], [6.859, 2.035, 7.441], [8.821, 9.691, 2.367], [3.762, 10.314, 0.533], [1.721, 6.96, 4.426], [9.148, 4.449, 8.176], [6.974, 0.901, 4.203], [7.436, 3.137, 10.206], [10.297, 6.22, 10.438], [9.572, 0.793, 5.452], [7.379, 5.993, 10.288]], "O": [[6.711, 0.959, 1.022], [5.51, 5.926, 5.551], [2.047, 7.717, 10.357], [10.334, 3.4, 0.159], [3.18, 9.857, 8.364], [3.207, 7.45, 2.108], [0.543, 7.942, 2.424], [5.275, 6.043, 2.962], [8.273, 6.053, 5.568], [5.077, 7.283, 0.115], [1.642, 8.218, 6.899], [5.068, 3.966, 0.485], [4.036, 7.509, 7.966], [2.805, 4.801, 2.628], [1.574, 10.155, 4.642], [9.192, 7.336, 8.157], [10.475, 9.346, 10.515], [9.319, 3.451, 5.467], [4.287, 1.76, 8.243], [9.383, 1.633, 8.048], [1.343, 10.386, 2.0], [2.285, 4.802, 0.119], [2.47, 2.42, 1.516], [6.792, 3.636, 4.512], [7.641, 8.691, 0.292], [10.403, 9.615, 8.099], [7.055, 8.326, 4.764], [5.776, 9.311, 9.257], [5.38, 4.534, 8.152], [9.979, 2.163, 2.555], [9.124, 0.933, 0.193], [4.481, 10.241, 6.343], [1.282, 3.256, 7.916], [0.178, 5.58, 5.821], [1.702, 1.09, 9.83], [6.53, 7.069, 7.902], [1.18, 6.105, 8.194], [4.552, 2.46, 5.592], [3.222, 5.576, 6.326], [5.167, 2.353, 2.514]]}}, "run_times": ["melt and quench on the learned potential PET-MAD-S 1.6 (with VASP's single points, to correct its pressure), 6 runs (100 atoms): 6,760 to 11,207 s each on 4 vCPUs (AMD EPYC).", "r²SCAN+rVV10 relaxation in VASP, 6 runs (100 atoms): 400 to 798 s each on 16 vCPUs (AMD EPYC, Intel Xeon).", "r²SCAN response to a field in VASP, 4 runs (100 atoms): 797 to 1,443 s each on 16 vCPUs (AMD EPYC, Intel Xeon).", "r²SCAN+rVV10 force constants in VASP, 4 runs (100 atoms): 511 to 1,308 s each on 16 vCPUs (AMD EPYC, Intel Xeon).", "r²SCAN+rVV10 elastic constants in VASP, 6 runs (100 atoms): 681 to 1,191 s each on 16 vCPUs (AMD EPYC, Intel Xeon).", "HSE06 levels in VASP, 4 runs (100 atoms): 143 to 218 s each on 16 vCPUs (AMD EPYC, Intel Xeon).", "r²SCAN optical spectrum in VASP, 4 runs (100 atoms): 547 to 796 s each on 16 vCPUs (AMD EPYC)."]}